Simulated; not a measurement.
{"formula": "SrLaMnSbO6", "space_group": "Pc", "property": "orbital make-up of the electronic states", "method": {"name": "r²SCAN+U (U = 1.7 eV on Mn), with Löwdin's projections of the states", "program": "our DFT code", "known_error": "In our tests on eleven compounds of Cr to Ni, VASP's U, which acts on other orbitals than our DFT code's, gave the d states 1 to 9 points more of the valence edge, in one made the lowest empty state another band's, and moved the d states' centre up by up to 0.4 eV and the anion's p down by up to 0.6 in the five where those were compared, while another choice of orbitals often changes a share by 10 to 60% of itself."}, "notes": ["Our DFT code projects the states on free atoms' orbitals, made orthogonal by Löwdin's method, and our own script averages over energy, so counts and shares are approximate.", "A shell's centre is the mean energy of the middle 80% of its filled states, over all its element's atoms, and its marks are the means around their 10% and 90% points. Its count includes its share of the bonds, so a formally empty shell has one too.", "What a shell has below the lowest energy that is counted, as in the 2s bands of N, O and F, is left out, so its count can be short.", "Energies are from the valence-band top, and states are counted down to −12 eV, or −17 for Sb 5s. A shell may have gaps between its marks, so its centre is a mean and needn't be a level. Weight in a distant band can pull a mark far out, and the centre too.", "The U lowers the filled states of the shell that it acts on and raises the empty ones, so these figures depend on its size.", "The shares of the highest filled and the lowest empty state are means over any states that are degenerate with them. Those within 0.3 eV can differ, since a flatter band nearby can outweigh that state.", "The empty d shell of Sr is projected on for the shares, and not for the counts.", "The d shells of Sr and La are wide enough to take in part of the neighbours' states, so their weight in the filled states can be too high.", "The f shell of La is empty in the free atom, so its count is mixed in from other states, and its weight in the filled states depends much on the projection.", "r²SCAN puts the empty f levels of La too low, so their share of the lowest empty states can be too high.", "These states are calculated without spin–orbit coupling, which would split Sb 5p.", "The remaining notes are on the crystal's structure and ground state.", "In our tests on oxides of divalent Mn or Ni, the gap in r²SCAN with a U was mostly too narrow, by up to 1.8 eV.", "r²SCAN+U can choose the wrong magnetic order, or give one to a crystal that really has none."], "caution": "Some of these results are doubtful; see the notes after them.", "values": {"filled_shells": {"La 5d": {"electrons_per_atom": 1.2, "centre_eV": -3.75, "lower_mark_eV": -5.9, "upper_mark_eV": -2.3}, "La 4f": {"electrons_per_atom": 0.2, "centre_eV": -2.9, "lower_mark_eV": -5.2, "upper_mark_eV": -1.7}, "Mn 3d": {"electrons_per_atom": 5.2, "centre_eV": -2.38, "lower_mark_eV": -4.8, "upper_mark_eV": -0.3}, "Sb 5s": {"electrons_per_atom": 0.7, "centre_eV": -8.91, "lower_mark_eV": -9.7, "upper_mark_eV": -6.9}, "Sb 5p": {"electrons_per_atom": 1.0, "centre_eV": -5.71, "lower_mark_eV": -6.3, "upper_mark_eV": -3.8}, "O 2p": {"electrons_per_atom": 5.1, "centre_eV": -3.3, "lower_mark_eV": -6.0, "upper_mark_eV": -1.8}}, "shares_within_0.3_eV_of_the_valence_band_top_percent": {"Mn 3d": 53, "O 2p": 40, "Sb 5p": 1, "La 5d": 1, "Sb 5s": 1, "the rest": 4}, "shares_within_0.3_eV_of_the_conduction_band_bottom_percent": {"Sb 5s": 23, "O 2p": 22, "La 4f": 5, "La 5d": 1, "the rest": 48}, "shares_of_the_highest_filled_state_percent": {"Mn 3d": 52, "O 2p": 42, "Sb 5p": 1, "La 5d": 1, "the rest": 4}, "shares_of_the_lowest_empty_state_percent": {"Sb 5s": 22, "O 2p": 20, "La 4f": 3, "the rest": 54}}, "structure": {"cell": {"a": 5.692, "b": 5.775, "c": 9.881, "beta": 125.2}, "sites": [["Sr", "2a", 0, 0.2154, 0], ["La", "2a", 0.4805, 0.295, 0.4988], ["Mn", "2a", 0.2421, 0.2454, 0.7503], ["Sb", "2a", 0.743, 0.2477, 0.2506], ["O", "2a", 0.0711, 0.054, 0.296], ["O", "2a", 0.4305, 0.4549, 0.212], ["O", "2a", 0.5061, 0.035, 0.7034], ["O", "2a", 0.5781, 0.2781, 0.0113], ["O", "2a", 0.8904, 0.2282, 0.4892], ["O", "2a", 0.9936, 0.4789, 0.7959]], "relaxed_in": "r²SCAN+U (U = 1.7 eV on Mn)", "starting_structure": "a calculated one from the Materials Project"}, "ground_state": {"method": "r²SCAN+U", "program": "our DFT code", "energy_above_hull_meV_per_atom": 0, "magnetic_order": "antiferromagnetic"}, "notes_on_the_results": {"notes": ["The rest of the states lies in shells that aren't named, such as most elements' outer s, or in no orbital, as between the atoms. At the conduction-band bottom it is so large that the named shells are a poor description. Most metals' empty p shells aren't projected on, so their neighbours' counts and shares take in part of that weight."]}, "run_times": {"this_property": ["Our DFT code, r²SCAN+U single point with density of states, 2 runs (40 atoms, 48 k-points, 448-point k-mesh for the density of states, spin-polarised): 5.3 to 6.5 min each on 16 vCPUs (AMD EPYC).", "Of these, the runs added for the analysis of the shells (methods run: r²SCAN+U) used 1.7 vCPU-hours.", "Of these, the runs added for the analysis of the band edges (methods run: r²SCAN+U) used 85 vCPU-minutes.", "A calculation may also rest on runs that weren't added for it."]}}